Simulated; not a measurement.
{"formula": "SnV2O7", "space_group": "Pa-3", "property": "band gap", "method": {"name": "HSE06, without phonons or spin–orbit coupling, but for the values that name the coupling", "program": "dft"}, "notes": ["The change that spin–orbit coupling makes to the gap is from HSE06 made self-consistent with it."], "values": {"band_gap_eV": 4.28, "gap_type": "direct", "valence_top_at": "Γ", "conduction_bottom_at": "Γ", "least_direct_gap_eV": 4.28, "band_gap_with_spin_orbit_eV": 4.27, "least_direct_gap_with_spin_orbit_eV": 4.27}, "structure": {"cell": {"a": 8.77}, "sites": [["Sn", "4a", 0, 0, 0], ["V", "8c", 0.3839, 0.3839, 0.3839], ["O", "4b", 0.5, 0.5, 0.5], ["O", "24d", 0.0616, 0.7011, 0.4033]], "relaxed_in": "r²SCAN", "starting_structure": "a calculated one from the Materials Project"}, "ground_state": {"method": "r²SCAN", "program": "dft", "energy_above_hull_meV_per_atom": 0, "band_gap_eV": 3.17, "band_gap_with_spin_orbit_eV": 3.16, "magnetic_order": "none"}, "notes_on_the_results": {"on_the_method": {"known_error": "In our tests on 35 oxides of early transition metals to which it gave over 4 eV, HSE06's gap was always wider than the measured one, mostly an edge of absorption, by 1.0 eV on average."}}, "run_times": {"this_property": ["HSE06 single point, 2 runs (40 atoms): 16 s (2×2×2 k-mesh) and 23 s (3×3×3 k-mesh) on 16 vCPUs (AMD EPYC).", "HSE06+SOC single point (40 atoms, 2×2×2 k-mesh): 69 s on 32 vCPUs (AMD EPYC).", "Together these used 47 vCPU-minutes."]}}